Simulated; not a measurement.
{"conductor": "Mo (bcc)", "grain_boundary": "asymmetric 33.6° boundary (-2 -13 5)/(-3 -3 2) (Σ33)", "guest": "C", "series": ["C at the asymmetric 33.6° boundary (-2 -13 5)/(-3 -3 2) (Σ33) of Mo (bcc)", "2.86 guests per nm² at the asymmetric 33.6° boundary (-2 -13 5)/(-3 -3 2) (Σ33) of Mo (bcc)"], "method_of_the_energies": "Plane-wave PAW DFT in our DFT code, at 0 K, without vibrations or spin–orbit coupling. The periodic cell has 288 atoms, and two boundaries about 16 Å apart, which an inversion makes alike. r²SCAN relaxed its atoms (to 0.015 eV/Å, on a coarser mesh, and without the program's test for saddles) and its third vector. The energies are single points on a mesh of 16 k-points in the whole zone, in a single layer along the normal, with a Gaussian smearing of 0.15 eV extrapolated to none, and with the search for lower electronic states on. Those in PBEsol and RPBE are on r²SCAN's structures, scaled evenly to each method's own bulk volume. The plane waves fade out smoothly around 540 eV in r²SCAN, 510 eV in PBEsol and 510 eV in RPBE. The segregation energy is the mean cost of moving a guest to the boundary from the perfect crystal, so a negative one favours the boundary. In the perfect crystal the guest has the lowest of 2 forms that r²SCAN relaxed, in holes that a learned potential proposed or in an atom's place. That cell is fixed, and has 144 sites and 64 k-points. Any of the host's atoms that are gained or lost count at the bulk's energy. The clean boundary has the same cutoffs and k-points.", "method_of_the_resistance": "Landauer transmission at zero bias between two semi-infinite perfect crystals, from plane-wave PAW DFT in our DFT code, in r²SCAN, PBEsol and LAK (the meta-GGA of Lebeda, Aschebrock and Kümmel), all on one structure. The junction's potential comes from a slab of 410 atoms, with about 15 Å or more of each crystal, k-points that span 38 Å or more, a Gaussian smearing of 0.1 eV and no search for lower electronic states. Each crystal's potential comes from a bulk run of its own. The plane waves fade out smoothly around 540 eV in r²SCAN, 510 eV in PBEsol and 570 eV in LAK. The conductance per area, G, is averaged over the electrons' energies at 300 K, with the atoms at rest, and is summed over 42 inequivalent k-points in r²SCAN, on a fixed mesh of 10×8. With G₁ and G₂ the perfect crystals' ballistic conductances, the specific resistance is 1/G − (1/G₁ + 1/G₂)/2, a formula that takes the arriving electrons' directions to be randomised. 1 fΩ m² is 10⁻¹⁵ Ω m². The junction is one boundary of the periodic cell, cut midway to the next on each side, and not relaxed again. The program's second, refined self-consistent run was left out.", "structure_found_by": "The clean boundary is the lowest that r²SCAN relaxed after a search on learned potentials. Each of its repeats was given 4 guests. 2 independent searches, and one more from their best, made 5,548 trials on the learned NEP89 and PET-MAD-XS, many with annealing, that varied the guests' places and the host's atoms. The learned PET-MAD ranked the best, and another learned potential annealed the lowest again. r²SCAN relaxed 9 candidates, and this is the lowest that ended soundly, as the relaxation's mesh ranked them. No larger repeat was tried, and the search kept the boundary to a layer about 10 Å thick. The host could rebuild, so the added resistance includes any change of the host's own form, and the segregation energy any gain that the clean boundary's search had missed.", "tests": "For three lone O and C atoms at such boundaries in Ru and Cu, finer meshes at the boundary changed the segregation energy by at most 0.025 eV (2.5%). A finer sum over k-points, with 15 Å of each crystal in place of 11, changed the added resistance by at most 3% of itself. Thicker grains weren't tested with a guest. Without one, grains about 1.7 times as thick changed the resistance by 7% in MoSi2, by 4% in Cu and by under 2% in seven other conductors. On 15 ordered grain boundaries in 11 conductors, 25 Å of each crystal in the slab changed the resistance by at most 0.5%. As a second code, SIESTA with TBtrans repeated 21 of our smaller general boundaries and faults in PBEsol, on the same structures and by the same formula. Of those, 9 had guests, and all were drawn at random. Our DFT code's whole resistance differed from SIESTA's by a median 0.9%, and by at most 19%.", "lab_check": "We found no usable measurement of what a known amount of an impurity adds to a boundary's resistance. On elemental metals' clean boundaries this method missed its lab check, as in earlier studies, since real polycrystals resisted up to several times as much. These energies haven't been compared with measurements.", "geometry": {"chosen": "At random, from the boundaries with unlike planes on the two sides that fit a small periodic cell, are turned by over 15° and lie over 10° from a symmetric one, leaving out those near Σ3 to Σ11. It stands for a general boundary, but isn't a draw from a real film's.", "lower grain": {"plane": "(-2 -13 5)", "along_x": "[-1 -1 -3]"}, "upper grain": {"plane": "(-3 -3 2)", "along_x": "[-1 -1 -3]"}, "disorientation_deg": 33.6, "that_smallest_equivalent_rotation's_axis_from_the_boundary's_normal_deg": 90, "sigma": 33, "largest_strain_of_either_grain_in_the_plane_percent": 0.0, "r²SCAN_lattice_constants_A": [3.151, 3.151, 3.151]}, "doubts": ["Some of these results are doubtful; see the notes after them."], "guests_per_nm2": 2.86, "segregation_energy_eV": {"r²SCAN": -2.34, "PBEsol": -2.31, "RPBE": -2.13}, "resistance": {"r²SCAN": {"specific_resistance_fOhm_m2": 1.01, "conductance_per_fOhm_m2": 0.5444, "perfect_crystal's_ballistic_conductance_per_fOhm_m2": {"lower grain": 1.22, "upper grain": 1.21}, "percent_of_channels_reflected": {"lower grain": 55.5, "upper grain": 54.9}, "percent_that_must_reflect_for_want_of_a_channel_at_the_same_wavevector_of_this_cell": {"lower grain": 6.0, "upper grain": 4.0}, "change_in_the_resistance_on_every_other_k_point_percent": 1.3}, "PBEsol": {"specific_resistance_fOhm_m2": 0.976, "conductance_per_fOhm_m2": 0.564, "perfect_crystal's_ballistic_conductance_per_fOhm_m2": {"lower grain": 1.27, "upper grain": 1.24}, "percent_of_channels_reflected": {"lower grain": 55.4, "upper grain": 54.7}, "percent_that_must_reflect_for_want_of_a_channel_at_the_same_wavevector_of_this_cell": {"lower grain": 5.0, "upper grain": 4.0}, "change_in_the_resistance_on_every_other_k_point_percent": 1.5}, "LAK": {"specific_resistance_fOhm_m2": 1.07, "conductance_per_fOhm_m2": 0.5205, "perfect_crystal's_ballistic_conductance_per_fOhm_m2": {"lower grain": 1.18, "upper grain": 1.17}, "percent_of_channels_reflected": {"lower grain": 55.8, "upper grain": 55.4}, "percent_that_must_reflect_for_want_of_a_channel_at_the_same_wavevector_of_this_cell": {"lower grain": 6.0, "upper grain": 5.0}, "change_in_the_resistance_on_every_other_k_point_percent": 1.1}}, "its_range_across_methods_as_percent_of_their_mean": 9.1, "resistivity_that_one_such_boundary_across_a_line_every_10_nm_would_add_uOhm_cm": {"r²SCAN": 10.1, "PBEsol": 9.76, "LAK": 10.7}, "the_clean_boundary": {"r²SCAN_energy_J_m2": 2.08, "specific_resistance_fOhm_m2": {"r²SCAN": 0.838, "PBEsol": 0.813, "LAK": 0.886}}, "added_resistance": {"fOhm_m2": {"r²SCAN": 0.175, "PBEsol": 0.163, "LAK": 0.182}, "as_percent_of_the_clean": {"r²SCAN": 20.9, "PBEsol": 20.1, "LAK": 20.5}, "agreement": "Every method has the resistance rise.", "fOhm_m2_on_every_other_k_point": {"r²SCAN": 0.177, "PBEsol": 0.168, "LAK": 0.184}}, "the_boundary": {"about": "In r²SCAN, against the perfect crystal with as many atoms. An atom is disturbed if its dozen or so nearest neighbours lie, as a root mean square, over 0.27 Å from their places on either side. Those counts, the distances and the holes are of the host's atoms alone. A guest's neighbours reach to 1.25 times its shortest bond to another element, allowing for the atoms' sizes.", "guests": [{"height_over_the_boundary's_plane_A": -0.5, "neighbours_A": [["Mo", 2.04], ["Mo", 2.11], ["Mo", 2.17], ["Mo", 2.2], ["Mo", 2.28], ["Mo", 2.3], ["Mo", 2.42]], "Voronoi_volume_A3": 9.9, "Bader_charge_e": -1.54}, {"height_over_the_boundary's_plane_A": -2.1, "neighbours_A": [["Mo", 2.08], ["Mo", 2.12], ["Mo", 2.12], ["Mo", 2.15], ["Mo", 2.16], ["Mo", 2.17]], "Voronoi_volume_A3": 9.9, "Bader_charge_e": -1.57}, {"height_over_the_boundary's_plane_A": -2.1, "neighbours_A": [["Mo", 2.08], ["Mo", 2.12], ["Mo", 2.12], ["Mo", 2.15], ["Mo", 2.16], ["Mo", 2.17]], "Voronoi_volume_A3": 9.9, "Bader_charge_e": -1.58}, {"height_over_the_boundary's_plane_A": -0.5, "neighbours_A": [["Mo", 2.04], ["Mo", 2.11], ["Mo", 2.17], ["Mo", 2.2], ["Mo", 2.28], ["Mo", 2.3], ["Mo", 2.42]], "Voronoi_volume_A3": 9.9, "Bader_charge_e": -1.54}], "the_guest_in_the_bulk": {"sort": "an added atom", "neighbours_A": [["Mo", 1.95], ["Mo", 1.95], ["Mo", 2.18], ["Mo", 2.18], ["Mo", 2.18], ["Mo", 2.18]], "Voronoi_volume_A3": 9.2, "Bader_charge_e": -1.56}, "with_the_guests": {"repeat's_area_A2": 139.7, "excess_volume_A3_per_A2": 0.39, "disturbed_atoms_per_nm2": 32.9, "thickness_of_their_layer_A": 6.8, "change_in_pairs_within_3.8_A_per_nm2": {"Mo–Mo": -14.3}, "shortest_distances_A": {"Mo–Mo": {"here": 2.52, "in_the_bulk": 2.73}}, "roomiest_hole's_distance_to_its_atoms_A": {"here": 2.19, "in_the_bulk": 1.76}}, "clean": {"repeat's_area_A2": 139.7, "excess_volume_A3_per_A2": 0.24, "disturbed_atoms_per_nm2": 31.5, "thickness_of_their_layer_A": 5.3, "change_in_pairs_within_3.8_A_per_nm2": {"Mo–Mo": -8.6}, "shortest_distances_A": {"Mo–Mo": {"here": 2.5, "in_the_bulk": 2.73}}, "roomiest_hole's_distance_to_its_atoms_A": {"here": 2.09, "in_the_bulk": 1.76}}}, "structure": {"repeat_in_the_plane_A": [[10.4499, 0.0, 0.0], [0.0, 13.3676, 0.0]], "lower_crystal": {"fills_the_heights_below_A": 0.0, "vectors_A": [[-5.225, 0.0, 0.0], [0.0, -13.3676, 0.0], [0.475, 5.1985, 0.2239]], "atoms_A": [["Mo", 2.375, 4.085, -0.112]]}, "atoms_between_A": [["Mo", 8.076, 9.277, 0.116], ["Mo", 2.851, 9.277, 0.116], ["Mo", 8.555, 1.116, 0.339], ["Mo", 3.33, 1.116, 0.339], ["Mo", 9.027, 6.32, 0.562], ["Mo", 3.802, 6.32, 0.562], ["Mo", 9.499, 11.505, 0.789], ["Mo", 4.274, 11.505, 0.789], ["Mo", 4.747, 3.352, 1.001], ["Mo", 9.972, 3.352, 1.001], ["Mo", 5.228, 8.533, 1.238], ["Mo", 0.003, 8.533, 1.238], ["Mo", 5.702, 0.375, 1.448], ["Mo", 0.477, 0.375, 1.448], ["Mo", 0.956, 5.577, 1.689], ["Mo", 6.181, 5.577, 1.689], ["Mo", 6.65, 10.767, 1.92], ["Mo", 1.425, 10.767, 1.92], ["Mo", 7.116, 2.605, 2.093], ["Mo", 1.891, 2.605, 2.093], ["Mo", 7.6, 7.796, 2.37], ["Mo", 2.375, 7.796, 2.37], ["Mo", 2.855, 12.998, 2.566], ["Mo", 8.08, 12.998, 2.566], ["Mo", 3.333, 4.852, 2.804], ["Mo", 8.558, 4.852, 2.804], ["Mo", 3.802, 10.026, 3.031], ["Mo", 9.027, 10.026, 3.031], ["Mo", 9.511, 1.862, 3.241], ["Mo", 4.286, 1.862, 3.241], ["Mo", 9.968, 7.058, 3.503], ["Mo", 4.743, 7.058, 3.503], ["Mo", 5.223, 12.243, 3.673], ["Mo", -0.002, 12.243, 3.673], ["Mo", 5.683, 4.099, 3.935], ["Mo", 0.458, 4.099, 3.935], ["Mo", 6.177, 9.271, 4.155], ["Mo", 0.952, 9.271, 4.155], ["Mo", 6.639, 1.11, 4.335], ["Mo", 1.414, 1.11, 4.335], ["Mo", 7.109, 6.287, 4.632], ["Mo", 1.884, 6.287, 4.632], ["Mo", 7.615, 11.504, 4.833], ["Mo", 2.39, 11.504, 4.833], ["Mo", 8.013, 3.32, 4.885], ["Mo", 2.788, 3.32, 4.885], ["Mo", 3.34, 8.536, 5.279], ["Mo", 8.565, 8.536, 5.279], ["Mo", 3.796, 0.394, 5.474], ["Mo", 9.021, 0.394, 5.474], ["Mo", 9.505, 5.502, 5.828], ["Mo", 4.28, 5.502, 5.828], ["Mo", 9.95, 10.769, 5.927], ["Mo", 4.725, 10.769, 5.927], ["Mo", 5.225, 2.684, 6.236], ["Mo", 0.0, 2.684, 6.236], ["Mo", 5.709, 7.844, 6.407], ["Mo", 0.485, 7.844, 6.407], ["Mo", 6.141, 13.025, 6.474], ["Mo", 0.916, 13.025, 6.474], ["C", 3.463, 3.79, 6.839], ["C", 8.688, 3.79, 6.839], ["Mo", 1.568, 4.815, 6.993], ["Mo", 6.793, 4.814, 6.993], ["Mo", 7.132, 10.01, 7.057], ["Mo", 1.907, 10.01, 7.057], ["Mo", 7.716, 1.944, 7.235], ["Mo", 2.491, 1.944, 7.235], ["Mo", 8.092, 7.174, 7.446], ["Mo", 2.867, 7.174, 7.446], ["Mo", 3.283, 12.428, 7.774], ["Mo", 8.508, 12.428, 7.774], ["Mo", 9.469, 9.229, 8.32], ["Mo", 4.244, 9.229, 8.32], ["Mo", 5.117, 1.235, 8.463], ["Mo", 10.342, 1.235, 8.463], ["C", 1.659, 0.216, 8.464], ["C", 6.884, 0.216, 8.464], ["Mo", 5.355, 6.402, 8.53], ["Mo", 0.13, 6.402, 8.53], ["Mo", 0.396, 11.533, 8.642], ["Mo", 5.621, 11.533, 8.642], ["Mo", 4.067, 4.064, 8.812], ["Mo", 9.291, 4.064, 8.812], ["Mo", 2.639, 6.207, 9.76], ["Mo", 7.864, 6.207, 9.76], ["Mo", 7.855, 1.81, 9.805], ["Mo", 2.63, 1.81, 9.805], ["Mo", 8.031, 10.775, 9.829], ["Mo", 2.806, 10.775, 9.829], ["Mo", 6.601, 8.582, 10.107], ["Mo", 1.376, 8.582, 10.107], ["Mo", 1.221, 3.995, 10.234], ["Mo", 6.446, 3.995, 10.234], ["Mo", 1.377, 13.006, 10.541], ["Mo", 6.602, 13.006, 10.541], ["Mo", 5.058, 6.273, 11.056], ["Mo", 10.283, 6.273, 11.056], ["Mo", 5.048, 1.861, 11.07], ["Mo", 10.273, 1.861, 11.07], ["Mo", 10.368, 10.691, 11.088], ["Mo", 5.143, 10.691, 11.088], ["Mo", 3.685, 8.476, 11.604], ["Mo", 8.91, 8.476, 11.604], ["Mo", 3.632, 4.035, 11.674], ["Mo", 8.857, 4.035, 11.674], ["Mo", 3.736, 12.973, 11.71], ["Mo", 8.961, 12.973, 11.71], ["Mo", 7.438, 6.282, 12.341], ["Mo", 2.213, 6.282, 12.341], ["Mo", 7.496, 10.717, 12.416], ["Mo", 2.271, 10.717, 12.416], ["Mo", 7.451, 1.837, 12.422], ["Mo", 2.226, 1.837, 12.422], ["Mo", 6.056, 8.495, 12.989], ["Mo", 0.831, 8.495, 12.989], ["Mo", 0.804, 4.053, 13.009], ["Mo", 6.029, 4.053, 13.009], ["Mo", 0.821, 12.954, 13.108], ["Mo", 6.046, 12.955, 13.108], ["Mo", 9.826, 6.276, 13.69], ["Mo", 4.601, 6.276, 13.69], ["Mo", 4.627, 10.71, 13.73], ["Mo", 9.852, 10.71, 13.73], ["Mo", 4.602, 1.836, 13.739], ["Mo", 9.827, 1.836, 13.739], ["Mo", 3.199, 8.492, 14.353], ["Mo", 8.424, 8.492, 14.353], ["Mo", 8.413, 4.06, 14.372], ["Mo", 3.188, 4.06, 14.372], ["Mo", 8.424, 12.958, 14.395], ["Mo", 3.199, 12.958, 14.395], ["Mo", 1.755, 6.277, 15.03], ["Mo", 6.98, 6.277, 15.03], ["Mo", 1.773, 10.719, 15.066], ["Mo", 6.998, 10.719, 15.066], ["Mo", 6.986, 1.826, 15.072], ["Mo", 1.761, 1.826, 15.072], ["Mo", 0.345, 8.501, 15.715], ["Mo", 5.57, 8.501, 15.715], ["Mo", 0.341, 4.054, 15.719], ["Mo", 5.566, 4.054, 15.719], ["Mo", 0.352, 12.952, 15.749], ["Mo", 5.577, 12.952, 15.749]], "upper_crystal": {"fills_the_heights_above_A": 16.064, "vectors_A": [[0.0, -4.4559, 0.0], [5.225, 0.0, 0.0], [-1.425, 2.2279, 0.6717]], "atoms_A": [["Mo", 10.79, 12.958, 15.728]]}}, "notes_on_the_results": {"doubts": ["Fewer than two of the independent searches ended on a form that r²SCAN puts within 0.03 J/m² of this one, so a lower one may well exist."]}, "run_times": ["search for the boundary's low forms, on the learned potentials NEP89, PET-MAD-XS and PET-MAD, 3 runs: 4,496 to 4,518 s each on 32 vCPUs (AMD EPYC, Intel Xeon).", "anneals by molecular dynamics, and relaxations with a learned potential, and not DFT (288 atoms): 433 s on one shared H100.", "r²SCAN relaxation of a form of the boundary, in our DFT code, 5 runs (288 atoms): 339 to 945 s each on 32 vCPUs (AMD EPYC, AMD EPYC 9755, Intel Xeon).", "r²SCAN single points of the grains' perfect crystals, in our DFT code, 2 runs (1 atoms): 9 to 13 s each on one H200.", "r²SCAN relaxation of a form of the boundary, in our DFT code, 4 runs (288 atoms): 24 to 26 s each on one H100.", "r²SCAN relaxation of the clean boundary, in our DFT code (280 atoms): 13 s on one H200.", "relaxations of the guest in the perfect crystal's holes, on the learned potential PET-MAD (145 atoms): 44 s on 32 vCPUs (AMD EPYC).", "r²SCAN relaxation of the guest in the perfect crystal, in our DFT code, 2 runs (144 to 145 atoms): 14 to 24 s each on one H200.", "r²SCAN single point of the perfect supercell, in our DFT code, 2 runs (144 atoms): 8 to 79 s each on one H200.", "r²SCAN single point of the guest in the perfect crystal, in our DFT code (145 atoms): 89 s on one H200.", "PBEsol relaxation of the bulk, in our DFT code (1 atoms): 7 s on 16 vCPUs (AMD EPYC).", "PBEsol single point of the guest in the perfect crystal, in our DFT code (145 atoms): 55 s on one H200.", "PBEsol single point of the perfect supercell, in our DFT code (144 atoms): 38 s on one H200.", "RPBE relaxation of the bulk, in our DFT code (1 atoms): 9 s on 16 vCPUs (AMD EPYC).", "RPBE single point of the guest in the perfect crystal, in our DFT code (145 atoms): 60 s on one H100.", "RPBE single point of the perfect supercell, in our DFT code (144 atoms): 38 s on one H200.", "r²SCAN single point of the bicrystal with its guests, in our DFT code (288 atoms): 197 s on one H100.", "PBEsol single point of the bicrystal with its guests, in our DFT code (288 atoms): 93 s on one H100.", "PBEsol single points of the grains' perfect crystals, in our DFT code (1 atoms): 11 s on one H200.", "RPBE single point of the bicrystal with its guests, in our DFT code (288 atoms): 99 s on one H100.", "RPBE single points of the grains' perfect crystals, in our DFT code (1 atoms): 14 s on one H200.", "r²SCAN single point of the bicrystal, in our DFT code (280 atoms): 155 s on one H200.", "PBEsol single point of the bicrystal, in our DFT code (280 atoms): 84 s on one H200.", "RPBE single point of the bicrystal, in our DFT code (280 atoms): 87 s on one H200.", "r²SCAN transmission in our DFT code (410 atoms): 797 s on one H100.", "PBEsol transmission in our DFT code (410 atoms): 732 s on one H100.", "LAK transmission in our DFT code (410 atoms): 913 s on one H100.", "r²SCAN transmission in our DFT code (406 atoms): 482 s on one H200.", "PBEsol transmission in our DFT code (406 atoms): 444 s on one H200.", "LAK transmission in our DFT code (406 atoms): 528 s on one H200.", "r²SCAN relaxation of the boundary with its guests taken out again, in our DFT code (280 atoms): 32 s on one H100."]}